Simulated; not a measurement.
{"formula": "Co3Ga", "space_group": "Pmmn", "property": "surface energy and work function", "of": {"face": "(0 1 0)", "termination": "half a plane of Co, with CoGa at 1.24 Å beneath it as cut"}, "method": {"name": "r²SCAN on a slab", "program": "dft", "known_error": "In our r²SCAN tests on four faces of Fe and Ni, work functions were 0.25 to 1.0 eV too low, and Fe's mean surface energy matched measurement; other magnets' are untested."}, "notes": ["The slab was started in the crystal's magnetic order, and no other was tried at the face.", "The surface stress is rough: in our test on one face of a metal, it went from 0.8 to 1.9 N/m with the mesh and the thickness.", "The moments are sizes, for each element's outermost atoms, however deep those lie. Each is within a sphere whose radius is about 0.4 of its atom's shortest bond, so a change in that bond at the face changes the value by that alone.", "The cut leaves half of one plane on each side, and a face that ends in a whole plane can have very different values.", "The cut breaks 32.7 Co–Co (2.44 to 2.55 Å) and 32.7 Co–Ga (2.48 to 2.55 Å) bonds per nm², for the two new faces together.", "The slab is bare and stoichiometric. A learned potential (PET-OMat) chose its cut and starting positions, from which r²SCAN relaxed it. A reconstruction may have been missed, and no other thickness was tried.", "The remaining notes are on the crystal's structure and ground state.", "r²SCAN puts the magnetic metals Cr, Fe and Co too low in energy beside many of their compounds, so one that has been made can seem unstable, most of all where that element is among its competing phases.", "r²SCAN can give a metal moments that are too large, or that the real one lacks, and can choose the wrong order."], "structure": {"origin_choice": 2, "cell": {"a": 4.163, "b": 4.951, "c": 4.408}, "sites": [["Co", "2a", 0.25, 0.25, 0.1628], ["Co", "4e", 0.25, 0.0037, 0.66], ["Ga", "2b", 0.25, 0.75, 0.1629]], "relaxed_in": "r²SCAN", "starting_structure": "a calculated one from the Open Quantum Materials Database", "slab": {"atoms": 48, "thickness_A": 14.9, "surface_cell": {"a": 4.16, "b": 8.82, "gamma": 90.0}}}, "values": {"surface_energy_J_per_m2": 1.95, "work_function_eV": 4.57, "tensile_surface_stress_averaged_over_directions_N_per_m": 2.0, "outer_atoms_move_out_from_slab_middle_A": {"Co": {"least": -0.31, "greatest": -0.19}}, "moment_within_spheres_of_topmost_atoms_μB": {"Co": 1.94}, "their_moment_within_spheres_in_the_crystal_μB": {"Co": 1.76}}, "ground_state": {"method": "r²SCAN", "program": "dft", "energy_above_hull_meV_per_atom": 60, "magnetic_order": "ferromagnetic"}, "notes_on_the_results": {"notes": ["Another cut of this face gives 2.0 J/m², as the mean of its two sides.", "The remaining notes are on the crystal's structure and ground state.", "Another structure of this formula, one built by analogy with a form of Fe₃Ga, in space group Fm-3m, lies 49 meV per atom below the crystal."]}, "run_times": {"this_property": ["The learned potential PET-OMat, first guess at the structure, which DFT may not use (8 atoms): 11 s on 4 vCPUs (Intel Xeon).", "The learned potential PET-OMat, screening and relaxations of candidate slabs, 3 runs (at most 96 atoms): from 28 s (1 face) to 89 s (13 faces) on 16 vCPUs, summing to 2.5 min.", "r²SCAN relaxation in a fixed cell, 4 runs (spin-polarised, cell with vacuum): from 55 s (24 atoms, 72 k-points, 4 steps) to 4.9 min (24 atoms, 81 k-points, 6 steps) on 16 vCPUs (Intel Xeon), summing to 12 min.", "r²SCAN single point, 8 runs (spin-polarised): from 12 s (8 atoms, 2,288 k-points) to 1.7 min (24 atoms, 169 k-points, cell with vacuum) on 16 vCPUs, summing to 6.8 min.", "Together these used 5.6 vCPU-hours.", "These runs were for 4 cuts of its faces together."]}}